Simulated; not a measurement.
{"formula": "CuScSb2S5", "space_group": "Cmc2_1", "property": "band gap", "method": {"name": "HSE06, without phonons or spin–orbit coupling, but for the values that name the coupling", "program": "dft", "known_error": "In our tests on 80 compounds of Cu or Ag, HSE06 missed the measured gap by 0.35 eV on average, and was usually too narrow."}, "notes": ["HSE06's band edges were sought on its k-mesh, at points where the ground state's bands lie at or near their edges, and where its own levels pointed to a narrower gap. So a place that symmetry doesn't fix is usually taken from those bands, and is only rough.", "The change that spin–orbit coupling makes to the gap is from HSE06 made self-consistent with it.", "Coordinates of k are in the reciprocal axes of the conventional cell."], "structure": {"cell": {"a": 3.777, "b": 17.925, "c": 11.718}, "sites": [["Cu", "4a", 0, 0.0737, 0], ["Sc", "4a", 0, 0.2997, 0.4495], ["Sb", "4a", 0, 0.3491, 0.7845], ["Sb", "4a", 0, 0.4123, 0.1866], ["S", "4a", 0, 0.0058, 0.163], ["S", "4a", 0, 0.1524, 0.4346], ["S", "4a", 0, 0.189, 0.0922], ["S", "4a", 0, 0.2115, 0.795], ["S", "4a", 0, 0.4412, 0.395]], "relaxed_in": "r²SCAN+rVV10", "starting_structure": "a calculated one from the Alexandria database"}, "values": {"band_gap_eV": 1.58, "gap_type": "indirect, but nearly direct", "valence_top_at": "near k = (0, 0.16, 0)", "conduction_bottom_at": "Γ", "least_direct_gap_eV": 1.59, "least_direct_gap_at": "Γ", "band_gap_with_spin_orbit_eV": 1.54, "least_direct_gap_with_spin_orbit_eV": 1.56}, "ground_state": {"method": "r²SCAN+rVV10", "program": "dft", "energy_above_hull_meV_per_atom": 16, "band_gap_eV": 0.97, "band_gap_with_spin_orbit_eV": 0.95, "magnetic_order": "none"}, "notes_on_the_results": {"notes": ["At their nearest, the two edges' k-points lie 0.05 Å⁻¹ apart."]}, "run_times": {"this_property": ["HSE06 single point with band energies (18 atoms, 60 k-points, bands at 4 k-points): 46 s on 32 vCPUs (AMD EPYC).", "HSE06 single point with band energies (18 atoms, 10 k-points, bands at 1 k-point): 28 s on 16 vCPUs (AMD EPYC).", "HSE06+SOC single point with band energies (18 atoms, 10 k-points, bands at 1 k-point): 92 s on 32 vCPUs (AMD EPYC).", "Together these used 81 vCPU-minutes."]}}